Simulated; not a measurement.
{"series": "Scattering at the faces of Cu (fcc), with about one further layer's atoms, heaped two layers high about one point", "what_changes": "the face", "about": "These values are gathered from the members' own records, and the series may have further members that aren't given here. A pair of members is compared in the methods that have both. The methods disagree on it if two put it in opposite orders, each by more than any stated margin, and it's otherwise too close to tell if one is within that margin. Signs are counted likewise. A percentage is null where the mean size is within the margin. Agreement between methods doesn't show that they're right.", "quantities": [{"quantity": "drift_lost", "methods_and_checks": ["Plane-wave PAW DFT in the DFT code gave the probabilities with which the face reflects each Bloch state at the Fermi level of a half-infinite crystal into each other one. Boltzmann's equation then gave what that costs a current along the face, with the crystal's own band velocities and one mean free path for all states. Nothing is fitted. Structures were relaxed in r²SCAN (with rVV10 under a sheet), in cells about 1 nm wide, but for steps and ordered layers. A learned potential first relaxed any defects and roughness, and annealed or melted any cover that was laid at random, which may have ordered. All methods share those structures. Faces and their endings were chosen by their geometry, and not by their energies. drift_lost is 0 for a face that keeps every electron's velocity along it, and 1 for a diffuse one, and it passes 1 where electrons are turned back. One minus it is the specularity that gives a thick film the same resistivity under Fuchs' boundary condition on this crystal's own Fermi surface. That isn't the one that the free-electron formula would fit, nor the share that keeps its wavevector. The added resistivity times the thickness is for one such face on a film that is much thicker than the mean free path, and doesn't depend on that path. Both are means over the current's directions in the face, unless one is named. A point defect's cross-section is the rise in drift_lost over the flat bare face's, times the area for each defect. The atoms are frozen. Left out are roughness on scales beyond the cell, any conduction by surface states or by a covering layer itself, collisions while an electron lingers at the face, and a thin film's own quantised bands. This method missed its lab check. The main method differed from 14 measured rises in resistivity of thin single-crystal films, of 6 elemental metals, by a factor of 1.8 on average (all too low), with a guessed roughness or cover and the other face diffuse. In the one magnet it was over fourfold too low. It differed from 12 measured effects of covering or roughening a face by a factor of 2.0 on average, and on differences between one metal's covers did hardly better than predicting none. Nearly all of those measurements are from one laboratory. No compound has a firm check. Earlier calculations of scattering at faces missed too. For adsorbates in eight small cells, a cutoff of 570 eV, a thicker slab and a denser self-consistent mesh each moved drift_lost by at most 1.5%, four times the summed k-points by at most 3% (but one bare face's by 7%), and a deeper and finer relaxation by at most 6%. Cells 1.5 times as wide moved it by at most 3% for four rough faces and by +13% for an oxidised one, and raised four lone adsorbates' cross-sections by 0 to 23%. A smearing of 0.2 eV can itself change a face's reflections. Quantum wave packets, in tight-binding models fitted to DFT, were run on wide unrelaxed films 4 to 10 nm thick, with a lifetime of 15 fs. Their rise over the bulk's resistivity was the following multiple of this model's for the same finite film: 1.07 to 1.4 for rough Cu(111) and Cu(100), 1.4 to 1.6 for rough Rh(111), 1.6 to 2.4 for rough Mo(100), 0.8 to 0.9 for flat Cu(111), 1.2 to 1.3 for flat Rh(111), and 1.6 to 1.9 for flat Mo(100). On flat Cu(100) they gave a rise of 2 to 4%, where this model gives under 0.5%."], "members": [{"member": "Cu(111)", "note": "It has one in each 89 Å². A whole layer of the conductor is 2.06 Å thick.", "r²SCAN": 0.82, "PBEsol": 0.821, "LAK": 0.82}, {"member": "Cu(100)", "note": "It has one in each 102 Å². A whole layer of the conductor is 1.79 Å thick.", "r²SCAN": 0.756, "PBEsol": 0.749, "LAK": 0.758}, {"member": "Cu(110)", "note": "It has one in each 108 Å². A whole layer of the conductor is 1.26 Å thick.", "r²SCAN": 0.51, "PBEsol": 0.508, "LAK": 0.507}], "agreement": {"margin": 0.02, "all methods": {"on_each_member's_sign": {"agree": 3, "disagree": 0}, "on_each_pair's_order": {"agree": 3, "disagree": 0}}, "PBEsol against r²SCAN": {"on_each_member's_sign": {"agree": 3, "disagree": 0}, "on_each_pair's_order": {"agree": 3, "disagree": 0}, "mean_difference": -0.00267, "mean_absolute_difference_as_percent_of_the_mean_size": 0.5, "mean_absolute_difference_in_changes_between_members_as_percent_of_their_mean_size": 2.6}, "LAK against r²SCAN": {"on_each_member's_sign": {"agree": 3, "disagree": 0}, "on_each_pair's_order": {"agree": 3, "disagree": 0}, "mean_difference": -0.000333, "mean_absolute_difference_as_percent_of_the_mean_size": 0.2, "mean_absolute_difference_in_changes_between_members_as_percent_of_their_mean_size": 1.6}}}, {"quantity": "one face's added resistivity times the film's thickness, in µΩ cm nm", "methods_and_checks": ["Plane-wave PAW DFT in the DFT code gave the probabilities with which the face reflects each Bloch state at the Fermi level of a half-infinite crystal into each other one. Boltzmann's equation then gave what that costs a current along the face, with the crystal's own band velocities and one mean free path for all states. Nothing is fitted. Structures were relaxed in r²SCAN (with rVV10 under a sheet), in cells about 1 nm wide, but for steps and ordered layers. A learned potential first relaxed any defects and roughness, and annealed or melted any cover that was laid at random, which may have ordered. All methods share those structures. Faces and their endings were chosen by their geometry, and not by their energies. drift_lost is 0 for a face that keeps every electron's velocity along it, and 1 for a diffuse one, and it passes 1 where electrons are turned back. One minus it is the specularity that gives a thick film the same resistivity under Fuchs' boundary condition on this crystal's own Fermi surface. That isn't the one that the free-electron formula would fit, nor the share that keeps its wavevector. The added resistivity times the thickness is for one such face on a film that is much thicker than the mean free path, and doesn't depend on that path. Both are means over the current's directions in the face, unless one is named. A point defect's cross-section is the rise in drift_lost over the flat bare face's, times the area for each defect. The atoms are frozen. Left out are roughness on scales beyond the cell, any conduction by surface states or by a covering layer itself, collisions while an electron lingers at the face, and a thin film's own quantised bands. This method missed its lab check. The main method differed from 14 measured rises in resistivity of thin single-crystal films, of 6 elemental metals, by a factor of 1.8 on average (all too low), with a guessed roughness or cover and the other face diffuse. In the one magnet it was over fourfold too low. It differed from 12 measured effects of covering or roughening a face by a factor of 2.0 on average, and on differences between one metal's covers did hardly better than predicting none. Nearly all of those measurements are from one laboratory. No compound has a firm check. Earlier calculations of scattering at faces missed too. For adsorbates in eight small cells, a cutoff of 570 eV, a thicker slab and a denser self-consistent mesh each moved drift_lost by at most 1.5%, four times the summed k-points by at most 3% (but one bare face's by 7%), and a deeper and finer relaxation by at most 6%. Cells 1.5 times as wide moved it by at most 3% for four rough faces and by +13% for an oxidised one, and raised four lone adsorbates' cross-sections by 0 to 23%. A smearing of 0.2 eV can itself change a face's reflections. Quantum wave packets, in tight-binding models fitted to DFT, were run on wide unrelaxed films 4 to 10 nm thick, with a lifetime of 15 fs. Their rise over the bulk's resistivity was the following multiple of this model's for the same finite film: 1.07 to 1.4 for rough Cu(111) and Cu(100), 1.4 to 1.6 for rough Rh(111), 1.6 to 2.4 for rough Mo(100), 0.8 to 0.9 for flat Cu(111), 1.2 to 1.3 for flat Rh(111), and 1.6 to 1.9 for flat Mo(100). On flat Cu(100) they gave a rise of 2 to 4%, where this model gives under 0.5%."], "members": [{"member": "Cu(111)", "note": "It has one in each 89 Å². A whole layer of the conductor is 2.06 Å thick.", "r²SCAN": 9.56, "PBEsol": 9.48, "LAK": 9.63}, {"member": "Cu(100)", "note": "It has one in each 102 Å². A whole layer of the conductor is 1.79 Å thick.", "r²SCAN": 8.63, "PBEsol": 8.6, "LAK": 8.64}, {"member": "Cu(110)", "note": "It has one in each 108 Å². A whole layer of the conductor is 1.26 Å thick.", "r²SCAN": 6.71, "PBEsol": 6.65, "LAK": 6.68}], "agreement": {"margin": 0.3, "all methods": {"on_each_member's_sign": {"agree": 3, "disagree": 0}, "on_each_pair's_order": {"agree": 3, "disagree": 0}}, "PBEsol against r²SCAN": {"on_each_member's_sign": {"agree": 3, "disagree": 0}, "on_each_pair's_order": {"agree": 3, "disagree": 0}, "mean_difference": -0.0567, "mean_absolute_difference_as_percent_of_the_mean_size": 0.7, "mean_absolute_difference_in_changes_between_members_as_percent_of_their_mean_size": 1.8}, "LAK against r²SCAN": {"on_each_member's_sign": {"agree": 3, "disagree": 0}, "on_each_pair's_order": {"agree": 3, "disagree": 0}, "mean_difference": 0.0167, "mean_absolute_difference_as_percent_of_the_mean_size": 0.4, "mean_absolute_difference_in_changes_between_members_as_percent_of_their_mean_size": 3.5}}}]}